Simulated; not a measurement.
{"material": "amorphous Hf₀.₈Er₀.₂O₁.₉ on InP", "family": "amorphous insulators on silicon, germanium and other cubic channels", "design": {"channel": "InP", "host": "Hf", "guest": "Er", "share": 0.2, "nitrogen": 0}, "what": "one cell of amorphous Hf₀.₈Er₀.₂O₁.₉", "formula": "Er6Hf24O57", "method": "Quenched from the melt with the learned potential PET-MAD, which also gave the vibrations, and relaxed with its cell in r²SCAN (our DFT code). The gap with vibrations is from one snapshot, so its difference from the gap at rest is noisy. A gap is at Γ. It passes over one filled level for every 20 anions, and up to as many empty ones that are spread over fewer than ten atoms. The optical permittivity is from r²SCAN in VASP.", "check_against_measurements": {"summary": "This method failed its check, against internal photoemission from one group on 12 channels and photoemission from seven groups on silicon. Between channels, a change in the insulator's conduction edge over the channel's valence edge was 0.68 eV off (root mean square), where 0.5 was allowed and predicting no change gives 0.70. A change of insulator was 0.69 eV off for electrons, against 0.64, and 0.87 for holes, against 0.92. Without silica, both were about twice as far off as predicting no change. Against internal photoemission, the conduction edges of insulators other than silica lay 0.5 eV too low on silicon, on average, and 0.5 eV too high on germanium. Barriers for holes were 0.7 eV too high on average, and Al₂O₃'s and HfO₂'s on silicon 0.9 to 2.3 eV too high. Nine of the alloy channels weren't compared, SiGe among them. The channel's gap, which the barrier for electrons subtracts, is unchecked, as are the density, the permittivity and the bonds.", "properties": {}}, "known_limit": "Where our DFT code holds a lanthanide's 4f shell in the core, it uses pslibrary's PAW files with an added f projector. That projector was set by agreement with VASP, so a repeat in VASP isn't wholly independent.", "caveats": ["The learned potential treated Er as Y. DFT has Er with its 4f shell in the core, so the edges leave out any 4f levels.", "By our own rule, a cell is partly crystallised if its cations' strongest Bragg peak is over half a perfect crystal's. Glassy ones have 0.15 to 0.4 of it, and some lie between.", "The hybrid's gaps of these glasses can miss those of real films by about 2 eV either way. Silica's is 9.9 eV against a measured 8.9 (Afanas'ev and Stesmans, 2000)."], "quench_ps": 13.8, "partly_crystallised": true, "density_g_cm3": 9.185, "optical_permittivity_zz": 4.148, "gap_ev": {"r2scan": 4.685, "hse06": 5.766, "dielectric_dependent_pbe0": 6.435, "dielectric_dependent_pbe0_with_vibrations": 6.215}, "cations": {"Er": {"anions_around": 7.0, "median_bond_angstrom": 2.287}, "Hf": {"anions_around": 6.25, "median_bond_angstrom": 2.105}}, "largest_force_left_ev_angstrom": 0.024, "structure_from_learned_potential": {"lattice_angstrom": [[10.446, 0.0, 0.0], [0.0, 10.446, 0.0], [0.0, 0.0, 10.446]], "sites_fractional": [["Er", 0.508, 0.6227, 0.372], ["O", 0.7936, 0.9911, 0.5502], ["O", 0.4147, 0.4307, 0.4248], ["Hf", 0.4884, 0.9877, 0.1399], ["O", 0.4376, 0.1824, 0.1277], ["O", 0.7808, 0.2981, 0.0901], ["O", 0.2819, 0.9305, 0.754], ["O", 0.8511, 0.2224, 0.8607], ["Hf", 0.9422, 0.6496, 0.1062], ["O", 0.9535, 0.613, 0.9133], ["O", 0.2871, 0.3916, 0.1672], ["Hf", 0.4967, 0.5635, 0.7503], ["Hf", 0.1247, 0.9905, 0.0815], ["O", 0.4396, 0.3816, 0.956], ["Hf", 0.4708, 0.3076, 0.283], ["O", 0.0073, 0.971, 0.735], ["O", 0.3121, 0.952, 0.0545], ["Hf", 0.2285, 0.787, 0.6008], ["Hf", 0.6712, 0.861, 0.6222], ["O", 0.0788, 0.7529, 0.4642], ["Hf", 0.127, 0.333, 0.269], ["Er", 0.6521, 0.311, 0.9187], ["O", 0.8859, 0.9884, 0.3335], ["O", 0.0952, 0.8405, 0.9634], ["O", 0.1557, 0.4107, 0.673], ["Hf", 0.3654, 0.0553, 0.4514], ["O", 0.525, 0.1758, 0.4416], ["O", 0.3374, 0.1618, 0.8512], ["O", 0.7976, 0.249, 0.5814], ["Er", 0.3001, 0.7875, 0.9067], ["O", 0.098, 0.6204, 0.2118], ["O", 0.0272, 0.1887, 0.6364], ["Er", 0.5979, 0.329, 0.5809], ["O", 0.1168, 0.3582, 0.9367], ["O", 0.9395, 0.2759, 0.3552], ["Hf", 0.4634, 0.0512, 0.7668], ["O", 0.6075, 0.1762, 0.7559], ["Hf", 0.0994, 0.5182, 0.8239], ["O", 0.2158, 0.9626, 0.5248], ["O", 0.3306, 0.7086, 0.4535], ["O", 0.646, 0.7037, 0.7358], ["Hf", 0.9556, 0.8075, 0.8256], ["Hf", 0.8039, 0.9336, 0.1656], ["O", 0.6636, 0.3306, 0.3415], ["O", 0.3689, 0.6966, 0.7097], ["Hf", 0.9633, 0.2424, 0.0162], ["O", 0.8506, 0.8085, 0.0061], ["O", 0.4168, 0.9452, 0.3069], ["Hf", 0.2061, 0.7432, 0.3006], ["O", 0.1132, 0.1208, 0.9162], ["O", 0.1297, 0.9031, 0.2452], ["O", 0.845, 0.4949, 0.4586], ["O", 0.765, 0.9283, 0.791], ["O", 0.1317, 0.4155, 0.4403], ["O", 0.5112, 0.9379, 0.9105], ["O", 0.2856, 0.2205, 0.3702], ["O", 0.493, 0.6438, 0.9387], ["Hf", 0.7783, 0.5804, 0.6224], ["Er", 0.7562, 0.1385, 0.3919], ["O", 0.9265, 0.481, 0.6975], ["O", 0.4198, 0.4033, 0.68], ["Hf", 0.974, 0.3628, 0.5515], ["Hf", 0.3905, 0.5376, 0.0726], ["O", 0.3205, 0.1679, 0.6186], ["O", 0.6238, 0.8449, 0.1308], ["Hf", 0.9013, 0.826, 0.4363], ["Hf", 0.1686, 0.0896, 0.7339], ["O", 0.8794, 0.7693, 0.2544], ["O", 0.1417, 0.1861, 0.1402], ["Hf", 0.2879, 0.3491, 0.5493], ["O", 0.7065, 0.7556, 0.4637], ["O", 0.9922, 0.4024, 0.1479], ["O", 0.5254, 0.4813, 0.2037], ["O", 0.6704, 0.4531, 0.7687], ["O", 0.5036, 0.956, 0.5972], ["Hf", 0.8151, 0.4073, 0.2516], ["O", 0.2422, 0.5842, 0.9431], ["O", 0.7849, 0.5633, 0.1535], ["O", 0.3641, 0.6851, 0.1968], ["Hf", 0.2818, 0.2595, 0.002], ["Hf", 0.8552, 0.1034, 0.7091], ["Er", 0.6515, 0.7854, 0.9357], ["O", 0.5926, 0.5446, 0.5572], ["O", 0.6663, 0.0663, 0.2106], ["O", 0.8737, 0.7511, 0.6399], ["O", 0.1141, 0.7106, 0.7428], ["O", 0.9278, 0.0558, 0.0776]]}, "structure_after_r2scan": {"lattice_angstrom": [[10.165, 0.184, -0.279], [0.184, 10.369, 0.311], [-0.279, 0.311, 10.654]], "sites_fractional": [["Er", 0.5163, 0.6372, 0.3994], ["O", 0.7601, 0.0253, 0.5611], ["O", 0.4259, 0.4337, 0.4198], ["Hf", 0.5, 0.9901, 0.1596], ["O", 0.4504, 0.1858, 0.1234], ["O", 0.7603, 0.2767, 0.0745], ["O", 0.2769, 0.9406, 0.7427], ["O", 0.8436, 0.2171, 0.8617], ["Hf", 0.943, 0.6287, 0.0948], ["O", 0.9492, 0.6248, 0.8994], ["O", 0.2964, 0.3893, 0.159], ["Hf", 0.4892, 0.5483, 0.7799], ["Hf", 0.136, 0.9868, 0.0852], ["O", 0.4304, 0.4045, 0.9332], ["Hf", 0.4675, 0.3038, 0.2834], ["O", 0.0038, 0.9915, 0.7368], ["O", 0.3286, 0.9518, 0.0596], ["Hf", 0.2271, 0.7899, 0.5989], ["Hf", 0.6732, 0.8661, 0.6222], ["O", 0.0853, 0.7229, 0.4694], ["Hf", 0.1149, 0.3573, 0.2575], ["Er", 0.6297, 0.2853, 0.9088], ["O", 0.8809, 0.9392, 0.3628], ["O", 0.1087, 0.8626, 0.9524], ["O", 0.1665, 0.4431, 0.6603], ["Hf", 0.3597, 0.057, 0.4515], ["O", 0.5246, 0.175, 0.4382], ["O", 0.3498, 0.1679, 0.8552], ["O", 0.805, 0.2764, 0.5726], ["Er", 0.3114, 0.8003, 0.9007], ["O", 0.1046, 0.5676, 0.2226], ["O", 0.0311, 0.2108, 0.6386], ["Er", 0.5988, 0.3266, 0.5619], ["O", 0.1183, 0.3679, 0.9314], ["O", 0.9284, 0.3007, 0.331], ["Hf", 0.4611, 0.0529, 0.7543], ["O", 0.6158, 0.1716, 0.7378], ["Hf", 0.1052, 0.532, 0.8171], ["O", 0.2085, 0.9573, 0.5002], ["O", 0.3382, 0.705, 0.4656], ["O", 0.6374, 0.7018, 0.7491], ["Hf", 0.9556, 0.8234, 0.8298], ["Hf", 0.8206, 0.919, 0.1816], ["O", 0.6686, 0.3291, 0.3474], ["O", 0.3619, 0.6894, 0.7225], ["Hf", 0.9604, 0.2416, 0.0128], ["O", 0.8689, 0.8118, 0.017], ["O", 0.4235, 0.9501, 0.3167], ["Hf", 0.2007, 0.703, 0.3131], ["O", 0.1194, 0.1296, 0.9255], ["O", 0.1229, 0.855, 0.2229], ["O", 0.8601, 0.5517, 0.4917], ["O", 0.7689, 0.9232, 0.7946], ["O", 0.1279, 0.4202, 0.4333], ["O", 0.5104, 0.922, 0.8876], ["O", 0.2802, 0.2327, 0.3653], ["O", 0.4904, 0.6543, 0.9526], ["Hf", 0.7735, 0.575, 0.672], ["Er", 0.7839, 0.1384, 0.3882], ["O", 0.9346, 0.4638, 0.72], ["O", 0.4316, 0.4005, 0.6745], ["Hf", 0.976, 0.3897, 0.5512], ["Hf", 0.3931, 0.5434, 0.078], ["O", 0.3145, 0.1688, 0.6161], ["O", 0.6353, 0.8502, 0.1284], ["Hf", 0.8878, 0.7502, 0.4383], ["Hf", 0.1647, 0.1047, 0.7459], ["O", 0.8808, 0.7242, 0.2532], ["O", 0.1412, 0.1959, 0.1399], ["Hf", 0.2921, 0.358, 0.5454], ["O", 0.6756, 0.7711, 0.4614], ["O", 0.963, 0.4118, 0.1155], ["O", 0.5541, 0.4505, 0.1732], ["O", 0.6737, 0.4535, 0.8047], ["O", 0.4896, 0.9535, 0.5962], ["Hf", 0.7654, 0.4047, 0.199], ["O", 0.2341, 0.6033, 0.9566], ["O", 0.7614, 0.5751, 0.0954], ["O", 0.3726, 0.661, 0.2234], ["Hf", 0.2825, 0.2612, 0.0015], ["Hf", 0.8446, 0.1197, 0.705], ["Er", 0.6621, 0.7751, 0.9459], ["O", 0.6112, 0.5355, 0.5682], ["O", 0.6838, 0.0609, 0.2244], ["O", 0.8611, 0.7548, 0.643], ["O", 0.1095, 0.7278, 0.7405], ["O", 0.9353, 0.0553, 0.0953]]}, "run_times": ["r²SCAN and HSE06 on the channel's crystal in our DFT code (8 atoms): 28 s on 16 vCPUs (AMD EPYC).", "melt, quench and vibrations of the glass with PET-MAD, 6 runs (87 atoms): 873 to 2,507 s each on 4 vCPUs (AMD EPYC, Intel Xeon).", "r²SCAN relaxation of the glass in our DFT code, 6 runs (87 atoms): 126 to 917 s each on 16 vCPUs (AMD EPYC, Intel Xeon).", "levels of the glass in our DFT code, once with HSE06 and twice with dielectric-dependent PBE0, 6 runs (87 atoms): 383 to 683 s each on 16 vCPUs (Intel Xeon).", "melt and quench of the insulator on the channel with PET-MAD, 10 runs (245 atoms): 851 to 1,421 s each on 16 vCPUs (AMD EPYC).", "r²SCAN relaxation of the stack in our DFT code, 10 runs (245 atoms): 299 to 832 s each on 16 vCPUs (AMD EPYC, Intel Xeon)."]}